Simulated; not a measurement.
{"film": "WSi2", "face": "tetragonal WSi₂(112)", "precursor": "WCl6", "co_reactants": ["Si3H8"], "about": "A calculated cycle of thermal atomic layer deposition (ALD), in growth on one face of the film itself, so it says nothing of nucleation on another material. Its values are calculated, and use a measurement only where they say so. The precursor and the process may never have been tried, and volatility wasn't calculated. * marks an adsorbed species, (g) a gas and (s) a solid. Formulas show which atoms are joined, and no multiple bonds.", "caveat": "In rev-vdW-DF2's tests of this slab with Cl, CO and an adatom, a finer k-mesh than the energies' moved an energy of adsorption by up to 0.005 eV (0.3%), a wider cell (where the site was the same) by 0.04 eV (2.4%), and more held layers by 0.09 eV (5.5%), where the percentages are of those energies' mean size. Its outer atoms shift off their symmetric places, in patterns that lie within 0.02 eV a cell of one another. The film is taken to be this form of the crystal, though it may grow in another, or be amorphous.", "series": ["Thermal ALD on tetragonal WSi₂(112) with Si3H8, in which the metal's precursor changes", "Thermal ALD on tetragonal WSi₂(112) from WCl6, in which the co-reactant changes", "Thermal ALD from WCl6 and Si3H8, in which the film or its face changes"], "conditions": "WCl6 at 10 Pa for 2 s, then Si3H8 at 100 Pa for 10 s, each followed by 5 s in vacuum.", "method": {"slab": "The slab was cut from the crystal at rev-vdW-DF2's lattice (a = 3.226, c = 7.858 Å), and is 8.4 Å thick, with its lowest 57% of atoms held and Si outermost. In rev-vdW-DF2 it had the lowest surface energy of 19 endings of 9 low-index faces that aren't polar, each in its smallest cell, at chemical potentials midway between those of the film's equilibria with its two neighbouring solids.", "dft": "Plane-wave PAW DFT in our DFT code. Each adsorbed fragment and each step was calculated alone on a slab about 11 to 14 Å wide. Learned potentials proposed poses and paths, and rev-vdW-DF2 gave the structures and the adsorbates' harmonic vibrations. r²SCAN+rVV10, optB88-vdW and RPBE are single points on those. optB88-vdW is close kin to rev-vdW-DF2, so their agreement shows little. RPBE has no dispersion, and can leave a molecule unbound on those structures, which acts as a false barrier to its landing, so its kinetics means little for bulky precursors.", "network": "The steps were listed by rule: the loss of each ligand, the scissions of small fragments, chosen transfers of H and of ligands, and the ways to volatile products. A step outside that list may be faster. A metal complex or silane that any of our cycles doses is taken only in the pose in which it lands, even where a step makes it on the face. Some have a form that is lower by 0.2 to about 2 eV, so such a step can be far too slow.", "rates": "Harmonic transition-state theory, on the adsorbates' own modes less a saddle's lowest, with those under 50 cm⁻¹ raised to that, and ideal gases with their full entropy. There's no tunnelling, and equivalent paths count once. Diffusion and a molecule's landing in its adsorbed state are assumed to have no barrier. An atom joins or leaves a solid, with no barrier, as a bare adatom. On a flat face a lone one usually lies well above the solid, so the last ligand may leave more easily at a real step or island. A metal atom can also do so with one of the face's O, as at a kink, and in a further run with one halogen. Either can give etching, which may or may not be real. Where DFT's layers of a compound film's own elements, or of Al or Zn, gather into islands, atoms also pass straight between those and the solids, which can speed etching as well as growth, though a step's values are a lone adatom's. Other atoms first have to leave theirs.", "simulation": "Our own mean-field rate equations, with 15 sites a nm² and nothing fitted to measurements, ran from the clean face for up to 100 cycles. Residues can go on building up for thousands, so even a growth that isn't marked as still changing may later fall, or stop. By-products never return, one with a metal, Si or B but no C or H leaves no faster than its vapour pressure in that functional allows (where it isn't also a reactant, and the calculated solids and 100 Pa of O2 can make it up; RPBE's is often many powers of ten above the others', and can give false etching), and the face keeps its structure. In a cycle, residues stay on top and block the face, and a solid that their chemical potentials favour is only noted. The precursor was also run by itself, on the steps that all its cycles on this face share, and once more with its metal's carbides, nitrides, oxides and phosphides free to grow and one atomic layer of the film within reach. Any carbon of its own can also become graphite, with no barrier, in a third such run, and in no other. In those three its own O, and its N except on a nitride, are crowded as its other fragments are. No other solid has a surface of its own, so the model can miss the growth of an oxide that ends a real window. The cycles ended sooner only where they repeated exactly, or were very slow to integrate. Any others are marked as still changing if their deposit varied by over 5% plus 0.005 atoms a nm² in the last 30, unless they swing. A swing's mean can depend on the time steps. The metal and each calculated compound of the film's two elements can grow, with no barrier to nucleation or to mixing, though a bare metal atom reaches a compound only through its pure solid, and one atomic layer of the earlier film can react in each cycle, or in the whole of a reactant's run by itself. Many windows rest on that depth. Si or B that nothing takes up stays adsorbed, so its dose limits itself by assumption. Bare foreign adatoms that are under 1e-20 a site name no solid, unless the face also holds islands of them, or bare carbon chains.", "crowding": "A fragment's binding weakens as in DFT's layers of it, or of one with the same two or more atoms other than H, and steeply beyond the densest, which a small cell can make too sharp for a large ligand. Any other, and NH3, is raised by the layer's spreading pressure times its van der Waals footprint, and if it's volatile by at most its binding. Any attraction in DFT's layers is left out, unless single atoms gather into islands. A gas with a calculated vapour pressure counts as volatile above 1e-4 Pa, a sharp switch that can itself start or stop the growth. Only this cycle's own layers lend their curves, so another cycle on this face may crowd the same fragment differently. A molecule that may lie on top of the layer takes almost no room, so one that evaporates slowly can pile up past a layer. A metal complex's saddle is raised as its reactants are, and any other by the mean of its two sides. There are no hydrogen bonds between unlike species, so NH3 and H2O are hindered too much. In 5678 of our rev-vdW-DF2 calculations of a fragment or a saddle in a layer of another, made after this rule was chosen, the mean rise was 0.52 eV, and 0.80 eV by this rule, whose mean error was 0.50 eV (77% of the rises' mean size). 40% of those layers were of O, CO, Cl or F, and 75% on pure metals. A full layer can jam, since a step's products need their whole size in it, which can give a false lack of growth. Growth can be very sensitive to those sizes: making one residue 7% smaller cut one cycle's a hundredfold, and giving fragments that differ only in H their own sizes, in place of one, moved some onsets by over 200 K, in several functionals alike. The model also assumes that H crowds only H, that bare metal atoms crowd only each other, that a co-reactant's own O, N, halogen, Si, B, Al or Zn species crowd only each other (but for O beside a halide or oxide precursor), and that all the rest crowd each other. In DFT's layers those groups do crowd each other. The assumption stands in for a real layer's defects and for reactions on top of it, so the groups' amounts can add up to more than a real face holds. One further run has a single group."}, "checks_against_measurements": ["This model missed our pass mark against published processes (70% of each outcome right, and temperatures within 50 K, better than guessing their median and 75% in order). So did an earlier version, whose cases guided its changes. It ran at its own doses, on flat faces, and is fitted to no case, but wasn't built blind to any. Growth counted, self-limited or not, at any temperature that the paper tried, unless one foreign solid stayed favoured. The figures are rev-vdW-DF2's. Its new cases are too few for a pass. Of 6 processes that grew the metal, it grew it in 3, but all of those are just old cases with one more dose. In 6 that grew an oxide or a nitride, it grew no metal, but nothing else either. For 7 precursors, its temperatures of decomposition were a mean 219 K from the published ones (42% of the absolute temperature; +162 K with its sign), or 120 K (23%; +40 K) if their carbon can become graphite, against 85 K for guessing their median. Many of the published ones are only upper bounds, and one is disputed. On the old cases, which are no test of the changes, it grew the metal in 19 of the 24 that did (RPBE in 4, and rev-vdW-DF2 in 2 if every adsorbate crowds every other), and wrongly in 3 of the 11 that didn't. It was off by 78 K (16%; +58 K) in 18 lowest reported temperatures of growth, against 47 K for guessing, and by 267 K (50%; +255 K) in 8 of decomposition, or 126 K (24%; +37 K) with graphite, against 86 K. Temperatures outside 50 to 650 °C count as those ends, and without graphite 9 of the 15 precursors didn't decompose below 650 °C. Most of the processes that grew the metal burn the ligands of Ru, Rh or Ir, and none confirms the model's growth from a chloride, or of a silicide or an aluminide.", "Against the tabulated enthalpies of 26 whole reactions of 12 precursors (halides, carbonyls and RuO₄), for each molecule of precursor, the mean absolute error was 1.57 eV (47% of the mean size) in rev-vdW-DF2, 1.59 (47%) in r²SCAN+rVV10, 1.94 (57%) in optB88-vdW and 1.76 (52%) in RPBE. Every one was too far uphill in every method, so the methods' spread doesn't show this error. VASP repeated three of them in all but RPBE, and was a further 0.05 to 0.36 eV uphill (2% to 13% of the error). In rev-vdW-DF2, 93 differences between them of over 0.3 eV (5.1 on average) were 15% off, and 95% had the right sign. So rev-vdW-DF2 missed our pass mark (0.5 eV and 15%). For 3 that burn two precursors' ligands, the mean absolute error was 5.53 eV (8.9% of the mean size) in rev-vdW-DF2, 4.46 (7.1%) in r²SCAN+rVV10, 5.67 (9.1%) in optB88-vdW and 4.88 (7.8%) in RPBE. So rev-vdW-DF2 missed our pass mark (the same).", "Against 15 barriers of small molecules on Ru, Rh, Ir and NiAl, derived from measurements (three are those of functionals that match molecular beams, one of them RPBE), the mean absolute error was 0.41 eV (46% of the mean size) in rev-vdW-DF2, 0.50 (55%) in r²SCAN+rVV10, 0.35 (39%) in optB88-vdW and 0.16 (18%) in RPBE. On average rev-vdW-DF2 put the 7 from the gas 0.56 eV (77%) too low, the 5 splittings on the surface 0.29 eV (31%) too low and the 3 recombinations 0.28 eV (22%) too high. In rev-vdW-DF2, 29 differences between them of over 0.2 eV (0.87 on average) were 58% off, and 86% had the right sign. So rev-vdW-DF2 missed our pass mark (0.2 eV and 25%, with differences under 50% off and 85% right in sign). RPBE met it. Trends between faces are barely tested. No measured case had a halogen, a precursor or a large ligand, or was on Mo or a silicide.", "Against 9 binding energies of H, O and small molecules on Ru, Rh and Ir, derived from measurements, the mean absolute error was 0.33 eV (29% of the mean size) in rev-vdW-DF2, 0.49 (43%) in r²SCAN+rVV10, 0.33 (29%) in optB88-vdW and 0.29 (25%) in RPBE. In rev-vdW-DF2, all of them were too strong. RPBE's error is mostly that of NH₃ and two alkanes, which it binds too weakly or not at all. In rev-vdW-DF2, 7 differences between them of over 0.2 eV (0.61 on average) were 25% off, and 100% had the right sign. So rev-vdW-DF2 missed our pass mark (0.2 eV and 25%, with differences under 50% off and 85% right in sign). Trends between faces are barely tested. No measured case had a halogen, a precursor or a large ligand, or was on Mo or a compound."], "this_network": {"fragments": 33, "steps": {"with a saddle": 37, "with no saddle on their lowest proposed path": 5, "with an estimated top": 2, "dropped, since a fragment of theirs falls apart by itself": 1}, "layers": 7}, "how_steps_are_given": "Each functional's list is the reaction energy and the barrier (electronic, in eV), and log10 of the rate constant per second at 200, 300 and 400 °C. All are for the bare face, and count from reactants that lie apart, so crowding changes them. A rate is the constant times each reactant's coverage, and a landing's is for one site at its dose's pressure. The bonds and the prefactor are rev-vdW-DF2's, and the prefactor goes with the electronic barrier at 300 °C. The lists of fastest steps rank only scissions, chosen transfers and desorption, and not additions or most other reverse steps, which may be faster.", "cycle": {"simulation": "rev-vdW-DF2's at 350 °C", "outcome": "self-limited growth; a dose converts or removes nearly all of the main solid within reach, so the amounts may depend on that assumed depth", "its last cycle's balance for each W atom, to two figures, without traces but with side reactions, which an endless supply of gas can make huge": "34 WCl6(g) + 6.4 Si3H8(g) → WSi2(s) + 30 WCl5(g) + 2.2 WCl4(g) + 2.1 SiCl4(g) + 0.21 SiH2Cl2(g) + 15 SiCl2(g) + 0.53 Cl2(g) + 24 H2(g) + 1.3 HCl(g)", "doubt": "For its gases to leave at 350 °C, the model's crowding has to weaken their binding: WCl4's by at least 3.1 eV and Cl2's by at least 2.7 eV. On a real face they may stay, or react in another way.", "route": "One closed route along that cycle's net flows, for one unit of WSi2. Others run beside it, so its net reaction needn't be the balance.", "net": {"reaction": "WCl6(g) + 5/3 Si3H8(g) → WSi2(s) + 3 SiCl2(g) + 20/3 H2(g)", "electronic energy, and free energy at 200, 300 and 400 °C with each gas at 1 bar, in eV": {"rev-vdW-DF2": [-0.94, -5.38, -6.21, -7.04], "r²SCAN+rVV10": [-4.69, -5.52, -6.35], "optB88-vdW": [-0.33, -4.76, -5.59, -6.43], "RPBE": [-0.76, -5.19, -6.02, -6.85]}, "by_other_methods": {"about": "Enthalpy at 298 K, partly from measurement. The gases and the solid's free atoms are in each method, in Gaussians, with rev-vdW-DF2's vibrations. The atoms condense by their elements' measured enthalpies of sublimation (CRC Handbook, 2000), and a compound forms from its elements in rev-vdW-DF2. It has no spin–orbit coupling, whose lowering of a heavy atom would put deposition further downhill. No rate or simulation uses it. Against the tabulated enthalpies of 12 reductions of gaseous halides and oxides by H₂, the mean absolute error was 0.46 eV (20% of the mean size) in ωB97M-V, 0.55 (23%) in ωB97M(2) and 0.35 (15%) in CCSD(T). So ωB97M-V missed our pass mark (0.5 eV and 15%). On the 26 reactions by which the slabs' methods were checked, the mean absolute error was 0.72 eV (21% of the mean size) in ωB97M-V, 0.85 (25%) in ωB97M(2) and 0.32 (9.4%) in CCSD(T). On the 3 that burn ligands, the mean absolute error was 1.68 eV (2.7% of the mean size) in ωB97M-V, 1.68 (2.7%) in ωB97M(2) and 0.32 (2.1%) in CCSD(T) (on the 1 that gave a value). No scored case had Rh or Ir.", "enthalpy_at_25_°C_eV": {"CCSD(T)": -2.2, "ωB97M-V": -2.74, "ωB97M(2)": -1.74}}}, "doses": [{"dose": "WCl6", "sum": "WCl6(g) + 3 Si* → W(s) + 3 SiCl2(g)", "steps": [{"step": "WCl6(g) → WCl6*", "rev-vdW-DF2": [-2.27, 0.0, 3.6, 3.6, 3.5], "r²SCAN+rVV10": [-2.83, 0.0, 3.6, 3.6, 3.5], "optB88-vdW": [-2.41, 0.0, 3.6, 3.6, 3.5], "RPBE": [-1.3, 0.0, 3.6, 3.6, 3.5]}, {"step": "WCl6* → WCl5* + Cl*", "rev-vdW-DF2": [-1.6, 0.03, 12.2, 12.3, 12.3], "r²SCAN+rVV10": [-1.64, 0.01, 12.4, 12.4, 12.4], "optB88-vdW": [-1.46, 0.02, 12.3, 12.4, 12.4], "RPBE": [-1.09, 0.0, 12.9, 12.9, 12.8], "bonds_at_the_saddle": "W–Cl 3.24 Å", "log10_prefactor": 12.5}, {"step": "WCl5* → WCl2* + 3 Cl*", "note": "In DFT further bonds parted beyond its top. No minimum was found for WCl4*, whose pieces stand for it.", "rev-vdW-DF2": [-3.22, 0.1, 11.9, 12.1, 12.2], "r²SCAN+rVV10": [-3.45, 0.07, 12.1, 12.3, 12.4], "optB88-vdW": [-3.14, 0.08, 12.0, 12.2, 12.3], "RPBE": [-3.73, 0.0, 13.0, 13.1, 13.1], "bonds_at_the_saddle": "W–Cl 3.26 Å", "log10_prefactor": 12.9}, {"step": "WCl2* → WCl* + Cl*", "rev-vdW-DF2": [0.02, 12.2, 12.3, 12.3], "r²SCAN+rVV10": [-0.39, 0.02, 12.2, 12.3, 12.3], "optB88-vdW": [-0.41, 0.01, 12.4, 12.4, 12.4], "RPBE": [-0.55, 0.0, 12.8, 12.7, 12.7], "bonds_at_the_saddle": "W–Cl 2.98 Å", "log10_prefactor": 12.5}, {"step": "WCl* → W* + Cl*", "rev-vdW-DF2": [0.96, 1.38, -2.3, 0.3, 2.1], "r²SCAN+rVV10": [1.02, 1.53, -3.9, -1.0, 1.0], "optB88-vdW": [0.95, 1.37, -2.2, 0.3, 2.1], "RPBE": [0.99, 1.49, -3.5, -0.7, 1.2], "bonds_at_the_saddle": "W–Cl 3.04 Å", "log10_prefactor": 12.4}, {"step": "Cl* + Si* → SiCl*", "times": "3", "rev-vdW-DF2": [0.58, 0.9, 2.6, 4.3, 5.5], "r²SCAN+rVV10": [0.56, 0.95, 2.1, 3.9, 5.1], "optB88-vdW": [0.51, 0.86, 3.1, 4.7, 5.8], "RPBE": [0.59, 0.98, 1.8, 3.6, 4.9], "bonds_at_the_saddle": "Si–Cl 2.27 Å", "log10_prefactor": 12.2}, {"step": "SiCl* + Cl* → SiCl2*", "times": "3", "rev-vdW-DF2": [0.55, 6.5, 7.6, 8.3], "r²SCAN+rVV10": [0.29, 0.65, 5.5, 6.7, 7.5], "optB88-vdW": [0.25, 0.57, 6.3, 7.4, 8.1], "RPBE": [0.37, 0.7, 5.0, 6.3, 7.2], "bonds_at_the_saddle": "Cl–Si 2.30 Å", "log10_prefactor": 12.4}, {"step": "SiCl2* → SiCl2(g)", "times": "3", "rev-vdW-DF2": [2.21, 2.21, -5.4, -1.5, 1.2], "r²SCAN+rVV10": [2.61, 2.61, -9.7, -5.1, -1.8], "optB88-vdW": [2.17, 2.17, -5.0, -1.2, 1.4], "RPBE": [1.48, 1.48, 2.4, 4.9, 6.7], "log10_prefactor": 17.9}, {"step": "W* → W(s)", "reaction_energy_eV": {"rev-vdW-DF2": -1.45, "r²SCAN+rVV10": -1.53, "optB88-vdW": -1.44, "RPBE": -1.31}}]}, {"dose": "Si3H8", "sum": "W(s) + 5/3 Si3H8(g) → WSi2(s) + 20/3 H2(g) + 3 Si*", "steps": [{"step": "Si3H8(g) → Si3H8*", "times": "5/3", "rev-vdW-DF2": [-0.54, 0.0, 4.9, 4.9, 4.8], "r²SCAN+rVV10": [-0.52, 0.0, 4.9, 4.9, 4.8], "optB88-vdW": [-0.64, 0.0, 4.9, 4.9, 4.8], "RPBE": [0.28, 0.28, -2.0, -1.3, -0.7]}, {"step": "Si3H8* → SiH3SiHSiH3* + H*", "times": "5/3", "rev-vdW-DF2": [-1.32, 0.31, 9.5, 9.9, 10.3], "r²SCAN+rVV10": [-1.5, 0.32, 9.4, 9.9, 10.2], "optB88-vdW": [-1.3, 0.39, 8.6, 9.2, 9.6], "RPBE": [-1.31, 0.42, 8.3, 8.9, 9.4], "bonds_at_the_saddle": "Si–H 1.63 Å", "log10_prefactor": 12.7}, {"step": "SiH3SiHSiH3* → SiH3SiH* + SiH3*", "times": "5/3", "note": "Its lowest proposed path had no saddle. Any further barrier is the height of a pose on that path over the lowest one.", "rev-vdW-DF2": [-0.53, 8.1, 8.8, 9.2], "r²SCAN+rVV10": [-0.66, 0.4, 7.9, 8.6, 9.1], "optB88-vdW": [-0.45, 0.53, 6.5, 7.4, 8.1], "RPBE": [-0.46, 0.58, 6.0, 7.0, 7.8], "log10_prefactor": 12.1}, {"step": "SiH3SiH* → SiH3* + SiH*", "times": "5/3", "rev-vdW-DF2": [-0.3, 0.63, 6.2, 7.4, 8.1], "r²SCAN+rVV10": [-0.36, 0.73, 5.1, 6.4, 7.3], "optB88-vdW": [-0.3, 0.69, 5.6, 6.8, 7.7], "RPBE": [-0.33, 0.64, 6.1, 7.2, 8.0], "bonds_at_the_saddle": "Si–Si 2.60 Å", "log10_prefactor": 12.9}, {"step": "SiH3* → SiH2* + H*", "times": "10/3", "note": "Its lowest proposed path had no saddle. Any further barrier is the height of a pose on that path over the lowest one.", "rev-vdW-DF2": [-0.42, 9.0, 9.4, 9.7], "r²SCAN+rVV10": [-0.56, 0.19, 9.8, 10.0, 10.2], "optB88-vdW": [-0.34, 7.6, 8.3, 8.7], "RPBE": [0.48, 6.6, 7.5, 8.0], "log10_prefactor": 11.7}, {"step": "SiH2* → SiH* + H*", "times": "10/3", "rev-vdW-DF2": [-0.21, 0.56, 7.1, 8.1, 8.8], "r²SCAN+rVV10": [-0.27, 0.63, 6.3, 7.4, 8.2], "optB88-vdW": [-0.2, 0.6, 6.6, 7.7, 8.4], "RPBE": [-0.22, 0.63, 6.4, 7.5, 8.2], "bonds_at_the_saddle": "Si–H 2.01 Å", "log10_prefactor": 13.0}, {"step": "SiH* → Si* + H*", "times": "5", "rev-vdW-DF2": [-0.42, 0.31, 10.1, 10.7, 11.0], "r²SCAN+rVV10": [0.47, 8.4, 9.3, 9.8], "optB88-vdW": [-0.35, 0.35, 9.7, 10.3, 10.7], "RPBE": [-0.48, 0.28, 10.4, 10.9, 11.2], "bonds_at_the_saddle": "Si–H 2.09 Å", "log10_prefactor": 13.4}, {"step": "1/2 W(s) + Si* → 1/2 WSi2(s)", "times": "2", "reaction_energy_eV": {"rev-vdW-DF2": -0.52, "r²SCAN+rVV10": -0.62, "optB88-vdW": -0.48, "RPBE": -0.51}}, {"step": "2 H* → H2*", "times": "20/3", "rev-vdW-DF2": [1.08, 1.73, -4.5, -1.4, 0.8], "r²SCAN+rVV10": [1.31, 1.92, -6.5, -3.0, -0.6], "optB88-vdW": [1.08, 1.8, -5.2, -2.0, 0.3], "RPBE": [1.06, 1.8, -5.1, -1.9, 0.3], "bonds_at_the_saddle": "H–H 0.95 Å", "log10_prefactor": 13.8}, {"step": "H2* → H2(g)", "times": "20/3", "rev-vdW-DF2": [0.06, 0.06, 11.3, 11.2, 11.2], "r²SCAN+rVV10": [0.06, 0.06, 11.4, 11.3, 11.2], "optB88-vdW": [0.08, 0.08, 11.1, 11.1, 11.1], "RPBE": [-0.02, 0.0, 12.2, 12.0, 11.8], "log10_prefactor": 11.8}]}]}, "competing_reactions": {"fastest_steps_of_each_reactant_and_ligand": {"WCl6*": [{"step": "WCl6* → WCl5* + Cl*", "values": "as above"}, {"step": "WCl6* + SiH3* → WCl5* + SiH3Cl*", "note": "Its lowest proposed path had no saddle. Any further barrier is the height of a pose on that path over the lowest one.", "rev-vdW-DF2": [-0.33, 0.17, 9.2, 9.5, 9.7], "r²SCAN+rVV10": [-0.21, 0.11, 9.8, 10.0, 10.1], "optB88-vdW": [-0.19, 0.28, 8.0, 8.5, 8.8], "RPBE": [0.21, 0.29, 7.9, 8.4, 8.7], "log10_prefactor": 11.0}, {"step": "WCl6* + Si* → WCl5* + SiCl*", "rev-vdW-DF2": [-1.02, 0.76, 4.7, 6.1, 7.1], "r²SCAN+rVV10": [-1.08, 0.78, 4.5, 6.0, 7.0], "optB88-vdW": [-0.95, 0.7, 5.4, 6.7, 7.6], "RPBE": [-0.5, 0.72, 5.1, 6.5, 7.4], "bonds_at_the_saddle": "W–Cl 4.19 Å, Cl–Si 2.25 Å", "log10_prefactor": 12.8}, {"step": "WCl6* → WCl6(g)", "rev-vdW-DF2": [2.27, 2.27, -7.6, -3.6, -0.8], "r²SCAN+rVV10": [2.83, 2.83, -13.6, -8.5, -5.0], "optB88-vdW": [2.41, 2.41, -9.2, -4.9, -1.9], "RPBE": [1.3, 1.3, 2.7, 4.9, 6.4], "log10_prefactor": 16.3}], "Si3H8*": [{"step": "Si3H8* → Si3H8(g)", "rev-vdW-DF2": [0.54, 0.54, 11.2, 12.0, 12.6], "r²SCAN+rVV10": [0.52, 0.52, 11.4, 12.2, 12.7], "optB88-vdW": [0.64, 0.64, 10.2, 11.2, 11.8], "RPBE": [-0.28, 0.0, 13.0, 13.1, 13.1], "log10_prefactor": 16.8}, {"step": "Si3H8* → SiH3SiHSiH3* + H*", "values": "as above"}, {"step": "Si3H8* → SiH3SiH2SiH2* + H*", "rev-vdW-DF2": [-1.26, 9.6, 9.9, 10.2], "r²SCAN+rVV10": [-1.45, 0.27, 9.5, 9.8, 10.1], "optB88-vdW": [-1.23, 0.35, 8.6, 9.1, 9.5], "RPBE": [-1.23, 0.42, 7.9, 8.5, 8.9], "bonds_at_the_saddle": "Si–H 1.63 Å", "log10_prefactor": 12.2}]}, "the_precursor_alone": {"about": "One dose and purge of the precursor on the clean face at 400 °C, in rev-vdW-DF2's simulation.", "gases_given_off_less_taken_up_per_nm2": {"WCl6(g)": -40, "WCl5(g)": 37, "SiCl2(g)": 6.7, "Cl2(g)": 4.3, "SiCl4(g)": 3.3, "WCl4(g)": 2.8}, "left_on_each_nm2": {"Cl*": 8.0}, "doubt": "For its gases to leave at 400 °C, the model's crowding has to weaken their binding: Cl2's by at least 2.6 eV and WCl4's by at least 2.9 eV. On a real face they may stay, or react in another way.", "one_of_its_routes": "WCl6(g) → WCl5(g) + 1/2 Cl2(g)", "steps": [{"step": "WCl6(g) → WCl6*", "values": "as above"}, {"step": "WCl6* → WCl5* + Cl*", "values": "as above"}, {"step": "WCl5* → WCl5(g)", "rev-vdW-DF2": [2.9, 2.9, -11.9, -6.7, -3.0], "r²SCAN+rVV10": [3.2, 3.2, -15.0, -9.3, -5.3], "optB88-vdW": [2.88, 2.88, -11.7, -6.5, -2.9], "RPBE": [1.32, 1.32, 5.0, 7.2, 8.8], "log10_prefactor": 18.8}, {"step": "2 Cl* → Cl2(g)", "times": "1/2", "note": "No minimum was found for Cl2*, whose pieces stand for it.", "rev-vdW-DF2": [4.8, 4.8, -35.3, -26.5, -20.4], "r²SCAN+rVV10": [5.24, 5.24, -40.0, -30.4, -23.7], "optB88-vdW": [4.87, 4.87, -36.0, -27.1, -20.9], "RPBE": [4.39, 4.39, -30.9, -22.9, -17.3], "log10_prefactor": 15.7}]}, "by_thermodynamics": {"about": "Each reactant's most favourable overall reaction by itself or with the film, whatever its rate, among the calculated solids and this network's gases, by rev-vdW-DF2's free energy at 300 °C.", "WCl6": {"reaction": "3/4 WSi2(s) + WCl6(g) → 7/4 W(s) + 3/2 SiCl4(g)", "electronic energy, and free energy at 200, 300 and 400 °C with each gas at 1 bar, in eV": {"rev-vdW-DF2": [-2.45, -2.86, -2.95, -3.03], "r²SCAN+rVV10": [-2.82, -3.24, -3.32, -3.4], "optB88-vdW": [-2.51, -2.92, -3.01, -3.09], "RPBE": [-2.68, -3.1, -3.18, -3.26]}, "agreement": "The functionals agree on the sign at 300 °C, where they differ by up to 0.37 eV, or 12% of its mean size."}, "Si3H8": {"reaction": "Si3H8(g) → 3 Si(s) + 4 H2(g)", "electronic energy, and free energy at 200, 300 and 400 °C with each gas at 1 bar, in eV": {"rev-vdW-DF2": [-0.87, -2.29, -2.55, -2.82], "r²SCAN+rVV10": [-0.72, -2.15, -2.41, -2.68], "optB88-vdW": [-0.78, -2.2, -2.47, -2.74], "RPBE": [-0.21, -1.63, -1.89, -2.16]}, "agreement": "The functionals agree on the sign at 300 °C, where they differ by up to 0.66 eV, or 28% of its mean size."}}, "decomposition_in_the_gas": {"method": "Single points in Gaussian bases in our DFT code, on PBE0-D3(BJ) structures, for the single steps that a search with the learned potential OrbMol-v2 found likeliest. Saddles have transition-state theory's rates, and bonds that break without one a ceiling, from rejoining at every collision. The rates are for 10 Pa of the vapour in 100 Pa of N2, and are forward ones alone, so less is lost where the products rejoin. Surfaces, chains and routes of several steps aren't counted, and can be far faster. Against 5 measured rates of silanes' and aluminium alkyls' eliminations at high pressure, the rates were off by a mean factor of 18.1 in ωB97M-V, 19.8 in PBE0-D3(BJ) and 86.0 in r²SCAN-D4. As free-energy barriers, in ωB97M-V, 8 differences between them of over 0.2 eV (0.68 on average) were 29% off, and 100% had the right sign. So ωB97M-V missed our pass mark (tenfold, with differences under 50% off and 85% right in sign). No transition metal's rate was checked, nor the slowing at low pressure. These rates aren't in the simulation.", "WCl6": {"fastest_at_400_°C": "WCl6 → WCl5 + Cl", "log10 of a ceiling on the calculated channels' forward rate per second at 200, 300 and 400 °C": {"ωB97M-V": [-2.4, 0.5, 2.3], "PBE0-D3(BJ)": [-5.5, -1.7, 0.7], "r²SCAN-D4": [-8.5, -4.0, -1.0], "ωB97M(2)": [-4.7, -1.1, 1.1], "CCSD(T)": [-3.7, -0.4, 1.6]}}, "Si3H8": {"fastest_at_400_°C": "Si3H8 → SiH3SiH + SiH4", "log10 of a ceiling on the calculated channels' forward rate per second at 200, 300 and 400 °C": {"ωB97M-V": [-6.4, -2.3, 0.6], "PBE0-D3(BJ)": [-8.8, -4.2, -1.2], "r²SCAN-D4": [-8.9, -4.2, -1.1], "ωB97M(2)": [-6.9, -2.7, 0.2], "CCSD(T)": [-7.0, -2.7, 0.2]}}}}, "simulated_growth": {"about": "Simulated every 25 °C. Growth is the metal's atoms a nm² in the last cycle, and counts from 0.15. It's unlimited, as in chemical vapour deposition, if it's over 30 or if a dose of the precursor by itself still deposits over a quarter as much after 200 to 1,900 s of it, on the shared steps, which lack any traps or routes that this cycle's add. That deposit may then still be changing, by tenfold or more. What one reactant deposits otherwise is named at about that share, and etching is a net loss of the metal. Such rates assume an endless supply of gas. Self-limited growth needn't be saturated, since the cycle may clear the residues that stop a reactant by itself. A window is where growth is self-limited, the metal's share of the deposit is within 9 at.% of the film's, the precursor doesn't go on depositing with its residues, and no foreign solid is named. One is named only if it's favoured at the end of every dose (in unlimited growth, of the precursor's), among the elements and the incomplete set of compounds, nearly all binary, that were calculated. The face also has to hold over one atom a nm² of each of its foreign elements, even if only in whole ligands, so a solid may be favoured within a window too. Of several, the one that gains most for each of its atoms is named, though another may be more stable. All four functionals put every checked deposition from a halide, a carbonyl or RuO4 too far uphill, by about half of its enthalpy's mean size, so a lack of growth, or etching, may be false even where they agree.", "doubt": "Up to 400 °C the film is etched as WCl5 in only some functionals (325 °C in RPBE), so that may be their error. Up to 400 °C the film is etched as WCl4 in only some functionals (350 to 400 °C in RPBE), so that may be their error. Whether the film grows up to 400 °C in rev-vdW-DF2 is reversed if a metal atom can join or leave the film with one halogen, as at a kink. In rev-vdW-DF2 at 250 to 400 °C a dose converts or removes nearly all of the main solid in the one layer within reach, so with a deeper reach it might go on. Near or below the simulated amounts of Cl* and Si*, DFT's layers rebuild the face or react, so their saturation is unsure, and a real face may go on reacting. Whether rev-vdW-DF2 has a window rests on which adsorbates are assumed to crowd each other.", "rev-vdW-DF2": {"outcomes": {"50 °C": "no growth of WSi2, with solid WCl4 favoured", "75 °C": "no growth of WSi2, with solid WCl2 favoured", "100 to 125 °C": "no growth of WSi2, with solid WCl3 favoured", "150 °C": "no growth of WSi2, with solid WCl2 favoured", "175 to 225 °C": "no growth of WSi2", "250 to 275 °C": "no growth of WSi2; a dose converts or removes nearly all of the main solid within reach, so the amounts may depend on that assumed depth", "300 to 500 °C": "self-limited growth; a dose converts or removes nearly all of the main solid within reach, so the amounts may depend on that assumed depth", "525 to 650 °C": "etching; a dose converts or removes nearly all of the main solid within reach, so the amounts may depend on that assumed depth"}, "°C": [100, 150, 200, 250, 300, 350, 400], "W in a cycle": [0, 0, 0, 0.0057, 0.55, 1.6, 2.7], "Si in a cycle": [0, 0, 0, 0.011, 1.1, 3.1, 5.5], "W from the precursor alone": [0, 0, 0, 0, 0, -0.0059, -0.21], "where_the_film_loses_almost_only_Si,_which_can't_last": "50 to 75 °C", "at_275_°C_where_the_cycles_give_no_growth": {"left_on_each_nm2": {"Si*": 11, "Cl*": 4.8, "H*": 2.5}, "most_limiting_step": "Si3H8* → SiH3SiH2SiH2* + H*, in the dose and purge of Si3H8. Its barrier on the bare face is 0.26 eV. Made ten times faster both ways, it raises the growth a few cycles later from 0.13 to 0.59, the most of 28 tried that pile up no residue. Over the last 20 of 200 more cycles the mean growth is 0.59 with that haste, and 0.13 without."}}, "r²SCAN+rVV10": {"outcomes": {"50 to 175 °C": "no growth of WSi2, with solid WCl3 favoured", "200 °C": "no growth of WSi2, with solid WCl2 favoured", "225 to 275 °C": "no growth of WSi2", "300 to 450 °C": "no growth of WSi2; a dose converts or removes nearly all of the main solid within reach, so the amounts may depend on that assumed depth", "475 to 650 °C": "etching; a dose converts or removes nearly all of the main solid within reach, so the amounts may depend on that assumed depth"}, "°C": [100, 150, 200, 250, 300, 350, 400], "W in a cycle": [0, 0, 0, 0, 0, 0, 0], "Si in a cycle": [-0.12, 0, 0, 0, 0, 0, 0], "W from the precursor alone": [0, 0, 0, 0, 0, 0, -0.024], "still_changing_in_the_last_cycle": "125 °C", "where_the_film_loses_almost_only_Si,_which_can't_last": "75 to 100 °C", "at_400_°C_where_the_cycles_give_no_growth": {"left_on_each_nm2": {"Si*": 12, "Cl*": 4.5, "H*": 1.1}, "most_limiting_step": "Si3H8* → SiH3SiHSiH3* + H*, in the dose and purge of Si3H8. Its barrier on the bare face is 0.32 eV. Made ten times faster both ways, it raises the growth a few cycles later from -0.0017 to 0.17, the most of 32 tried that pile up no residue. Over the last 20 of 200 more cycles the mean growth is 0.17 with that haste, and -0.0017 without."}}, "optB88-vdW": {"outcomes": {"50 °C": "no growth of WSi2", "75 to 125 °C": "no growth of WSi2, with solid WCl4 favoured", "150 °C": "no growth of WSi2, with solid WCl3 favoured", "175 °C": "no growth of WSi2, with solid WCl2 favoured", "200 to 225 °C": "no growth of WSi2", "250 °C": "no growth of WSi2; a dose converts or removes nearly all of the main solid within reach, so the amounts may depend on that assumed depth", "275 to 500 °C": "self-limited growth; a dose converts or removes nearly all of the main solid within reach, so the amounts may depend on that assumed depth", "525 °C": "no growth of WSi2; a dose converts or removes nearly all of the main solid within reach, so the amounts may depend on that assumed depth", "550 to 650 °C": "etching; a dose converts or removes nearly all of the main solid within reach, so the amounts may depend on that assumed depth"}, "°C": [100, 150, 200, 250, 300, 350, 400], "W in a cycle": [0, 0, 0, 0.022, 0.57, 1.6, 2.6], "Si in a cycle": [0, 0, 0, 0.045, 1.1, 3.2, 5.2], "W from the precursor alone": [0, 0, 0, 0, 0, 0, -0.07], "still_changing_in_the_last_cycle": "75 °C", "at_250_°C_where_the_cycles_give_no_growth": {"left_on_each_nm2": {"H*": 8.0, "Si*": 7.7, "Cl*": 4.8, "SiH2*": 0.77}, "most_limiting_step": "WCl5* → WCl2* + 3 Cl*, in the dose and purge of WCl6. Its barrier on the bare face is 0.08 eV. Made ten times faster both ways, it raises the growth a few cycles later from 0.022 to 0.41, the most of 34 tried that pile up no residue. Over the last 20 of 200 more cycles the mean growth is 0.41 with that haste, and 0.022 without."}}, "RPBE": {"outcomes": {"50 to 125 °C": "no growth of WSi2", "150 to 175 °C": "no growth of WSi2, with solid WCl2 favoured", "200 to 300 °C": "no growth of WSi2", "325 to 400 °C": "etching", "425 to 650 °C": "etching; a dose converts or removes nearly all of the main solid within reach, so the amounts may depend on that assumed depth"}, "°C": [100, 150, 200, 250, 300, 350, 400], "W in a cycle": [0, 0, 0, -0.0053, -0.13, -0.37, -2.1], "Si in a cycle": [-0.014, 0, 0, -0.011, -0.27, -0.73, -4.3], "W from the precursor alone": [0, 0, 0, 0, -0.045, "etches all within reach", "etches all within reach"], "where_the_film_loses_almost_only_Si,_which_can't_last": "100 to 125 °C", "at_300_°C_where_the_cycles_give_no_growth": {"left_on_each_nm2": {"Cl*": 4.8}}}, "rev-vdW-DF2, if every adsorbate crowds every other": {"50 to 175 °C": "no growth of WSi2, with solid WCl4 favoured", "200 to 350 °C": "no growth of WSi2, with solid WCl3 favoured", "375 to 475 °C": "etching", "500 to 650 °C": "etching; a dose converts or removes nearly all of the main solid within reach, so the amounts may depend on that assumed depth"}, "rev-vdW-DF2, if a metal atom can join or leave the film with one halogen, as at a kink": {"50 °C": "no growth of WSi2", "75 to 100 °C": "etching", "125 to 650 °C": "etching; a dose converts or removes nearly all of the main solid within reach, so the amounts may depend on that assumed depth"}}, "one_simulated_cycle": {"about": "Cycle 3 of rev-vdW-DF2's simulation at 350 °C, on each nm². Only the largest amounts are given.", "doses": [{"dose": "WCl6", "gases_given_off_less_taken_up": {"WCl6(g)": -52, "WCl5(g)": 47, "SiCl2(g)": 21, "WCl4(g)": 3.4, "SiCl4(g)": 3.3, "Cl2(g)": 0.82, "HCl(g)": 0.69}, "left_after_its_purge": {"Cl*": 9.4}, "change_in_solids": {"W(s)": 6.6, "WSi2(s)": -5.0}}, {"dose": "Si3H8", "gases_given_off_less_taken_up": {"H2(g)": 38, "Si3H8(g)": -9.9, "SiCl2(g)": 1.8, "HCl(g)": 1.3, "SiH2Cl2(g)": 0.32, "SiH3Cl(g)": 0.044, "SiHCl3(g)": 0.031}, "left_after_its_purge": {"Si*": 14, "Cl*": 3.8, "H*": 0.7}, "change_in_solids": {"WSi2(s)": 6.6, "W(s)": -6.6}}]}, "simulated_window_up_to_400_°C": {"rev-vdW-DF2": "300 to 400 °C", "r²SCAN+rVV10": "none", "optB88-vdW": "275 to 400 °C", "RPBE": "none", "agreement": "The functionals disagree on whether there is one.", "rev-vdW-DF2, if every adsorbate crowds every other": "none", "rev-vdW-DF2, if a metal atom can join or leave the film with one halogen, as at a kink": "none", "caveat": "Within rev-vdW-DF2's window, a long dose of the precursor by itself favours solid WCl3. It might go on decomposing on that solid, which the model can't show, so a real window may end far lower.", "solids_within_a_cycle": "At 350 °C rev-vdW-DF2 favours solid WCl3 after WCl6, by 0.12 eV an atom. The model keeps such atoms on top, for another dose to remove, so a real film may be less pure, or that solid."}}